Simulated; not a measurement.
{"formula": "Cr2PdC", "space_group": "R3m", "property": "optical response and colour of a metal", "method": {"name": "r²SCAN", "program": "dft", "known_error": "In our tests on 21 metals, its reflectance near 633 nm missed the measured one by 4 percentage points in the median, but by 19 to 28 in copper, TiN and AuAl₂, and in an earlier test by 38 in VN."}, "notes": ["The spectrum is that of independent particles, without local fields or spin–orbit coupling. The free electrons' damping isn't calculated, but taken as 0.1 eV. The transitions between bands are smeared by 0.1 eV, and their lifetimes, which would smooth peaks and dips, are left out.", "A reflectance is a flat surface's at normal incidence, and the colour is that of its mirror reflection in daylight. They and ε are means over polarisations. The film is free-standing and has that mean ε, and the sunlight is AM1.5G. The sphere is far smaller than the wavelength, and a value for a range is a mean over photon energy. The dip is the lowest clear local minimum from 390 to 750 nm, and its place is only rough.", "These are the figures of the magnetic order that is given, and can change much with that order. The plasma energy and colour can be far off if the moments are false.", "The lowest plasmon is taken as the first energy at which ε₁ rises through zero with an ε₂ under 2, or under 5 if that zero is sharp. The strongest peak of energy loss can lie far higher. Over 8 eV ε₁ often grazes zero, so the plasmon can be many eV wide, and another zero could have counted. Its energy hasn't been tested against measurement.", "The remaining notes are on the crystal's structure and ground state.", "r²SCAN puts the magnetic metals Cr, Fe and Co too low in energy beside many of their compounds, so one that has been made can seem unstable, most of all where that element is among its competing phases.", "r²SCAN can give a metal moments that are too large, or that the real one lacks, and can choose the wrong order."], "values": {"unscreened_plasma_energy_of_free_electrons_eV": 3.6, "least_unscreened_plasma_energy_over_polarisations_eV": 3.07, "polarisation_of_plasmon_and_onset": "across c", "lowest_plasmon_eV": 11.27, "interband_onset_eV": null, "reflectance_percent": {"450 nm": 50, "550 nm": 51, "633 nm": 56, "650 nm": 58}, "permittivity_at_633_nm": {"ε1": -2.0, "ε2": 21}, "dip_in_reflectance": {"wavelength_nm": 530, "reflectance_percent": 49}, "interband_ε2": {"0.5 eV": 36, "0.75 eV": 56, "1 eV": 44, "1.25 eV": 36, "1.5 eV": 34, "2 eV": 20, "3 eV": 17, "5 eV": 8.5}, "plasmonic_quality_−ε1/ε2_at_633_nm": 0.1, "colour_CIELAB": {"L*": 78, "a*": 3, "b*": 1, "C*": 3}, "sunlight_absorbed_by_an_opaque_piece_percent": 41, "daylight_through_a_10_nm_film_percent": 23, "width_of_hyperbolic_range_eV": 0.0, "absorption_of_a_small_sphere_in_water_um2_per_um3": {"400 to 700 nm": 14, "700 to 1350 nm": 4.1}, "mean_interband_ε2_from_800_to_2500_nm": 43}, "structure": {"cell": {"a": 2.952, "c": 19.051}, "sites": [["Cr", "3a", 0, 0, 0], ["Cr", "3a", 0, 0, 0.2227], ["Pd", "3a", 0, 0, 0.4436], ["C", "3a", 0, 0, 0.6114]], "relaxed_in": "r²SCAN", "starting_structure": "a calculated one from the Alexandria database"}, "ground_state": {"method": "r²SCAN", "program": "dft", "energy_above_hull_meV_per_atom": 86, "magnetic_order": "ferrimagnetic"}, "notes_on_the_results": {"notes": ["The free electrons' plasma energy is 3.60 eV (3.8 across c and 3.1 along c). The plasmon is given for light polarised across c, where the crystal conducts best. That polarisation's ε₁ first rises through zero at 0.45 eV, but with an ε₂ of 53 that is too damped to count as a plasmon. The lowest zero that is sharp, or has little loss, is the plasmon at 11.27 eV.", "Up to 8 eV, the mean ε₂ of the transitions between bands has a local peak of 56 at 0.8 eV. For light polarised across c, the ε₂ of the transitions between bands is already over 1 at 0.3 eV, the lowest energy that is looked at, so no onset is given. A clear window, in which it stays under 1 just above the plasmon, is looked for only where the plasmon lies under 5 eV.", "At 633 nm, depending on the polarisation, it reflects 55% across c and 58% along c, a contrast of 3 points.", "The absorption of a small sphere of it in water has no strong, clear peak between 0.5 and 5 eV, but rises to 62 μm² per μm³ by 5 eV. The sphere's plasmon needs ε₁ near −3.5 and a small ε₂.", "From 2.48 eV to 3.39 eV, ε₁ is negative for one polarisation and positive for another, and that is the widest of several such stretches. But to count as hyperbolic it has to be larger in size than ε₂ in both, and no such range is 0.05 eV wide. Within that stretch it comes nearest at 2.72 eV, where ε is −3.2 + 16i across c and 2.6 + 13i along c."]}, "run_times": {"this_property": ["r²SCAN single point with independent-particle optics (4 atoms, 5,324 k-points, 58 bands, k·p interpolation between the k-points, spin-polarised): 62 s on 16 vCPUs (AMD EPYC)."]}}